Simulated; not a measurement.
{"formula": "LiTlTcF6", "space_group": "P-31c", "property": "Bader charges", "method": {"name": "r²SCAN, with Bader's analysis of the density", "program": "our DFT code", "known_error": "In our tests on over 100 crystals, our DFT code's and VASP's mean charges of an element differed by 0.01 e in the median, and by about 0.3 e at most, in perchlorates, where our DFT code's match a calculation with all the electrons."}, "notes": ["A Bader charge is not an oxidation state: in a salt it's usually smaller, and in an alloy it also counts how the atoms share the space.", "Our own script averages the atoms' charges, and gives any maximum of the density on a bond between two like atoms of a non-metal or metalloid to those atoms.", "The values leave out spin–orbit coupling.", "The remaining notes are on the crystal's structure and ground state.", "r²SCAN can choose the wrong magnetic order, or give one to a crystal that really has none."], "caution": "The crystal's structure or ground state is in some doubt; see the notes after the results.", "structure": {"cell": {"a": 5.264, "c": 12.287}, "sites": [["Li", "2c", "1/3", "2/3", 0.25], ["Tl", "2b", 0, 0, 0], ["Tc", "2d", "2/3", "1/3", 0.25], ["F", "12i", 0.014, 0.3747, 0.6616]], "relaxed_in": "r²SCAN", "starting_structure": "a calculated one from the Alexandria database"}, "values": {"mean_charges_e": {"Li": 0.92, "Tl": 0.94, "Tc": 2.4, "F": -0.71}, "mean_basin_volumes_Å3": {"Li": 3.0, "Tl": 31.9, "Tc": 10.5, "F": 15.7}}, "ground_state": {"method": "r²SCAN", "program": "our DFT code", "energy_above_hull_meV_per_atom": 27, "magnetic_order": "antiferromagnetic", "kind_of_order_is_decided_in_this_method": false}, "notes_on_the_results": {"notes": ["The basins leave out 5% of the cell, where the density is under 0.001 electrons per bohr³.", "The remaining notes are on the crystal's structure and ground state.", "The magnetic order is undecided, since the lowest states are too close to rank with confidence.", "The gap depends on the order: in r²SCAN and on the same k-points, another state, with a net moment of 3.0 μB per formula unit, has a gap that is 0.16 eV narrower.", "Without a U, the gap in r²SCAN of a compound with moments on an open d shell can be several times too narrow."]}, "run_times": {"this_property": ["Our DFT code, r²SCAN single point with Bader charges (18 atoms, 147 k-points, spin-polarised): 30 s on 16 vCPUs (Intel Xeon)."]}}